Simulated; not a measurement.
{"formula": "Sr2Si5N8", "space_group": "Pmn2_1", "property": "band gap", "method": {"name": "HSE06, without phonons or spin–orbit coupling, but for the values that name the coupling", "program": "dft"}, "notes": ["HSE06's band edges were sought on its k-mesh, at points where the ground state's bands lie at or near their edges, and where its own levels pointed to a narrower gap. So a place that symmetry doesn't fix is usually taken from those bands, and is only rough.", "Coordinates of k are in the reciprocal axes of the conventional cell."], "values": {"band_gap_eV": 4.46, "gap_type": "indirect", "valence_top_at": "near k = (0, 0.2, 0)", "conduction_bottom_at": "Γ", "least_direct_gap_eV": 4.51, "least_direct_gap_at": "Γ", "band_gap_with_spin_orbit_eV": 4.46}, "measured": ["The measured optical gap is 4.68 eV, at an unstated temperature, by diffuse reflection, on a powder, taken here to be of the form with space group Pmn2_1 (Van den Eeckhout et al., Materials, 2011).", "A measured optical gap includes the effect of vibrations, which usually narrow it, by as much as 1 eV in the widest gaps. The exciton's binding lowers it too, and only some calculations include that. It can lie above a calculated one where the gap is indirect or forbidden, or where it is read from a Tauc plot, which depends on the kind of transition that is assumed.", "Measured: band gap 4.68 eV (orthorhombic, powder, diffuse reflection spectroscopy).", "Measured: optical gap 4.4 eV (approximate, reflection spectrum)."], "structure": {"cell": {"a": 5.707, "b": 6.833, "c": 9.332}, "sites": [["Sr", "2a", 0, 0.1169, 0], ["Sr", "2a", 0, 0.1285, 0.3682], ["Si", "2a", 0, 0.5801, 0.9071], ["Si", "2a", 0, 0.5982, 0.4663], ["Si", "2a", 0, 0.9453, 0.6907], ["Si", "4b", 0.2482, 0.6672, 0.1854], ["N", "2a", 0, 0.414, 0.5951], ["N", "2a", 0, 0.5746, 0.0965], ["N", "2a", 0, 0.8093, 0.8461], ["N", "2a", 0, 0.8255, 0.5299], ["N", "4b", 0.2473, 0.0872, 0.6964], ["N", "4b", 0.2494, 0.556, 0.3573]], "relaxed_in": "r²SCAN", "starting_structure": "a calculated one from the Materials Project"}, "ground_state": {"method": "r²SCAN", "program": "dft", "energy_above_hull_meV_per_atom": 0, "band_gap_eV": 3.73, "magnetic_order": "none"}, "notes_on_the_results": {"notes": ["At their nearest, the two edges' k-points lie 0.18 Å⁻¹ apart.", "Spin–orbit coupling doesn't change the gap in r²SCAN on this structure, and so is taken not to change HSE06's."], "on_the_method": {"known_error": "In our tests on crystals other than halides to which it gave 4 to 6 eV, HSE06 missed 14 measured band gaps by 0.4 eV on average, nearly always too narrow, and 28 edges of absorption by as much, either way."}}, "run_times": {"this_property": ["HSE06 single point with band energies (30 atoms, 18 k-points, bands at 3 k-points): 61 s on 16 vCPUs (AMD EPYC).", "r²SCAN+SOC single point with band energies (30 atoms, 36 k-points, with a search for the band edges): 6.0 min on 16 vCPUs (AMD EPYC).", "Together these used 1.9 vCPU-hours.", "Of these, the runs added for a study of the band edges with spin–orbit coupling used 96 vCPU-minutes."]}}